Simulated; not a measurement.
{"formula": "RbLaTe2O8", "space_group": "C2/c", "property": "relaxed structure and formation energy", "method": {"name": "r²SCAN", "program": "our DFT code", "known_error": "On oxides and halides in our tests, it missed measured formation enthalpies by 0.07 eV per atom and volumes by 1% on average. Its competing phases and elements may have used any of our builds. Put on one zero, their energies agreed within 0.13 meV per atom in nine of ten, but about one magnetic run in fifty ended in another state."}, "notes": ["A learned potential took the relaxation's first steps, and DFT finished it. No distortion of lower symmetry was looked for, except any that an order of spins or orbitals brings, so the crystal may be unstable against one.", "The values with spin–orbit coupling rest on a further run, with no atom moved. All the others leave it out. In our tests on six compounds, our DFT code and VASP differed by 0.01 eV per atom on average in the coupling's effect on the formation energy.", "The hull is built from a list of measured and predicted phases of these elements, in the same method. Most of those were relaxed by a learned potential and then loosely by DFT, which in a few left the potential's cell as it was.", "A label such as O1 counts that element's sites, in the structure's order.", "The formation energy is relative to bcc Rb, double hcp La, trigonal Te and O₂ molecules.", "Our list of phases has no other structure of this formula, so none was compared.", "The gap in r²SCAN is typically 20 to 30% too narrow, by our tests."], "values": {"formation_energy_eV_per_atom": -1.853, "energy_above_hull_meV_per_atom": 0, "cohesive_energy_eV_per_atom": 4.52, "band_gap_eV": 2.91, "gap_is_direct": false, "least_direct_gap_eV": 2.97, "density_g_per_cm3": 5.85, "volume_Å3_per_atom": 14.38, "magnetic_order": "none", "formation_energy_with_spin_orbit_eV_per_atom": -1.842, "band_gap_with_spin_orbit_eV": 2.91, "least_direct_gap_with_spin_orbit_eV": 2.97, "dimensions_of_bonding": 3, "is_polar": false, "nearest_neighbours_Å": {"Te–O": 1.84, "La–O": 2.32, "Rb–O": 2.89}, "neighbours": {"Rb": "12 O (10 at 2.89 to 3.11 and 2 at 3.62 Å) [2 more O at 3.76 Å]", "La": "8 O (6 at 2.32 to 2.53 and 2 at 2.95 Å)", "Te": "6 O at 1.84 to 2.06 Å [TeO₆ octahedron, uneven bonds, angles 76 to 103°]", "O1": "2 Te at 1.96 and 2.06 Å (104° apart), 1 La at 2.53 Å and 1 Rb at 3.07 Å", "O2": "1 Te at 1.84 Å, 1 La at 2.32 Å and 2 Rb at 2.89 and 3.62 Å", "O3": "2 Te at 1.97 and 1.98 Å (137° apart) and 2 Rb at 3.01 and 3.11 Å", "O4": "1 Te at 1.86 Å, 2 La at 2.45 and 2.95 Å and 1 Rb at 3.04 Å"}, "shortest_distances_of_other_pairs_Å": {"Rb–La": 3.67, "Rb–Te": 3.81}, "lowest_mixture_of_other_formulas": [{"formula": "RbTe2O6", "space_group": "C2/m", "share_of_atoms": 0.5, "formation_energy_eV_per_atom": -1.272, "structure_is_by_analogy": true}, {"formula": "La2TeO6", "space_group": "P2_12_12_1", "share_of_atoms": 0.333, "formation_energy_eV_per_atom": -2.741, "structure_is_from": "the Materials Project"}, {"formula": "Rb3LaTe2O9", "space_group": "P6_3/mmc", "share_of_atoms": 0.139, "formation_energy_eV_per_atom": -1.943, "structure_is_by_analogy": true}, {"formula": "O2", "space_group": "C2/m", "share_of_atoms": 0.028, "formation_energy_eV_per_atom": -0.028, "structure_is_from": "the Materials Project"}], "energy_above_that_mixture_meV_per_atom": -33}, "structure": {"cell": {"a": 10.879, "b": 11.135, "c": 7.33, "beta": 128.99}, "sites": [["Rb", "4e", 0, 0.2016, 0.25], ["La", "4e", 0, 0.7886, 0.25], ["Te", "8f", 0.1862, 0.4887, 0.6929], ["O", "8f", 0.0222, 0.3947, 0.9732], ["O", "8f", 0.1369, 0.0801, 0.6889], ["O", "8f", 0.179, 0.4347, 0.4297], ["O", "8f", 0.229, 0.157, 0.1511]], "relaxed_in": "r²SCAN", "before_relaxation": {"source": "a guess, made by putting other elements into another crystal's structure, and relaxing or resizing it with learned potentials", "space_group": "C2/c", "cell": {"a": 10.89, "b": 11.119, "c": 7.348, "beta": 129.15}, "sites": [["Rb", "4e", 0, 0.2016, 0.25], ["La", "4e", 0, 0.7874, 0.25], ["Te", "8f", 0.1875, 0.4884, 0.6947], ["O", "8f", 0.0226, 0.3946, 0.9729], ["O", "8f", 0.1348, 0.0802, 0.687], ["O", "8f", 0.1793, 0.4334, 0.4303], ["O", "8f", 0.2295, 0.1587, 0.1501]]}}, "notes_on_the_results": {"notes": ["Through its 8 O, La shares edges with 2 La and 2 Te, and corners with 6 Te. Through its 6 O, Te shares edges with 1 La and 1 Te, and corners with 3 La and 2 Te (Te–O–Te 137°). That count leaves out Rb.", "The relaxed crystal is itself among the listed phases, one built by analogy with a form of RbNdW₂O₈.", "No moments survive from a start with parallel spins.", "The band gap is indirect, from a point near k = (0.67, 0, −0.14) to Γ. The least direct gap lies at Γ. Here k is in the reciprocal axes of the conventional cell."]}, "run_times": {"relaxation_and_ground_state": ["The learned potential PET-MAD, first guess at the structure, which DFT may not use (24 atoms): 16 s on 4 vCPUs (AMD EPYC).", "Our DFT code, r²SCAN single point, 2 runs (24 atoms, 3×3×3 k-mesh): 9 s and 16 s (spin-polarised) on 4 vCPUs (AMD EPYC).", "Our DFT code, r²SCAN single point (24 atoms, 5×5×5 k-mesh): 16 s on 16 vCPUs (Intel Xeon).", "Our DFT code, r²SCAN relaxation (24 atoms, 3×3×3 k-mesh, 6 steps): 6 s on 16 vCPUs (AMD EPYC).", "Our DFT code, r²SCAN single point with band energies, 2 runs (24 atoms, 32 k-points): 7 s (bands at 15 k-points) and 16 s (bands at 77 k-points) on 16 vCPUs (Intel Xeon).", "Our DFT code, r²SCAN+SOC single point with band energies (24 atoms, 3×3×3 k-mesh, bands at 13 k-points): 27 s on 16 vCPUs (Intel Xeon).", "Together these used 22 vCPU-minutes."]}}